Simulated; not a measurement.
{"formula": "BiVO4", "space_group": "I4_1/a", "property": "the electronic and static permittivities, Born charges and optical vibrations at Γ", "method": {"name": "the dielectric response, starting from the crystal as relaxed in r²SCANh", "program": "our DFT code", "run_in": "r²SCANh", "by_quantity": ["birefringence: r²SCANh, of the electrons alone, at long wavelengths; in size", "refractive index: r²SCANh, of the electrons alone, at long wavelengths"], "in_general": "Perturbation theory gives the electronic permittivity and, except in most magnets, the Born charges. Where it can't take the ground state's functional, another stands in. Harmonic vibrations give the ions' part. Against measurements, r²SCAN's electronic permittivity was typically 5% off (HSE06's 2%), at worst 31% high or 66% low, and the top frequency 3%. Across 120 crystals, r²SCAN's static permittivity was typically 4% off below 20, and 21% above. Our DFT code gives the electrons' response and force constants. A repeat uses VASP. Our own scripts take slopes where runs give only forces or Berry phases, impose symmetry and sum rules, find the modes, and apply Gonze and Lee's formulas.", "caveats": ["Our DFT code calculated the response to a field and the vibrations at Γ by perturbation theory in r²SCANh, for the relaxed crystal. The force constants come from a coarser k-mesh than usual, and are corrected by the change that r²SCAN shows between the two. The field's k-mesh was a little too coarse. So the response is corrected by two thirds of the change that r²SCAN shows from that mesh to a converged one, since HSE06's electronic permittivity changed by about that share in our tests.", "Those differ slightly, which adds to the error of any difference between the runs, and can by itself fail a check."]}, "values": {"electronic_permittivity": 6.05, "static_permittivity": 93.9, "refractive_index": 2.459, "birefringence": 0.18, "lowest_optical_vibration_at_Γ_in_cm⁻¹": 47, "highest_vibration_at_Γ_without_the_longitudinal_shift_in_cm⁻¹": 847, "highest_vibration_at_Γ_with_the_longitudinal_shift_in_cm⁻¹": 910}, "structure": {"origin_choice": 2, "cell": {"a": 5.106, "c": 11.599}, "sites": [["Bi", "4a", 0, 0.25, 0.125], ["V", "4b", 0, 0.25, 0.625], ["O", "16f", 0.1384, -0.0013, 0.2965]], "relaxed_in": "r²SCANh", "starting_structure": "a calculated one from the Materials Project"}, "notes_on_the_results": {"notes": ["Our DFT code calculated the response to a field and the vibrations at Γ by perturbation theory in r²SCANh, for the relaxed crystal. The force constants come from a coarser k-mesh than usual, and are corrected by the change that r²SCAN shows between the two. The field's k-mesh was a little too coarse. So the response is corrected by two thirds of the change that r²SCAN shows from that mesh to a converged one, since HSE06's electronic permittivity changed by about that share in our tests. Uncorrected, its mean is 5.97.", "Electronic permittivity ε∞, with the ions held: 6.34 in the plane of a and b and 5.47 along c, with a mean of 6.05. Well below the gap and above the vibrations, the mean gives a refractive index of 2.459, and the birefringence is 0.180, with the lower index for a field along c.", "Born charges in e, as means over directions: Bi +5.82, V +5.12 (principal values +4.05, +5.66 and +5.66), O −2.74 (principal values −5.03, −2.23 and −0.94).", "Static permittivity, with the ions free and the cell held: 81.0 in the plane of a and b and 120 along c, with a mean of 93.9. Of the 87.9 that the ions add to the mean, 45.7 comes from the vibration at 90 cm⁻¹ (kinetic energy 56% O, 26% Bi and 18% V) and 36.9 from that at 55 cm⁻¹ (35% O, 35% Bi and 29% V). The polar vibrations' mean frequency, weighted by what each adds and taken over inverse squares, is 70 cm⁻¹.", "Optical vibrations at Γ, without the longitudinal shift, run from 47 to 847 cm⁻¹, and number 33. The lowest one's kinetic energy is 86% Bi and 12% O, and the highest one's 100% O. With the field that a long polar wave brings, the highest frequency in any direction is 910 cm⁻¹, and that vibration's kinetic energy is 67% O and 32% V."]}, "run_times": {"this_calculation": ["Our DFT code, r²SCANh DFPT Γ-point phonons with their ground state (12 atoms, 32 k-points): 5.2 min on 16 vCPUs (AMD EPYC).", "Our DFT code, r²SCAN DFPT Γ-point phonons with their ground state, 2 runs (12 atoms): 7 s (32 k-points) and 14 s (128 k-points) on 16 vCPUs (AMD EPYC).", "Our DFT code, r²SCANh single point (12 atoms, 32 k-points): 7 s on 16 vCPUs (AMD EPYC).", "Our DFT code, r²SCANh DFPT permittivity and Born charges with their ground state (12 atoms, 32 k-points): 2.1 min on 16 vCPUs (AMD EPYC).", "Our DFT code, r²SCAN DFPT permittivity and Born charges with their ground state (12 atoms, 32 k-points): 90 s on 4 vCPUs (Intel Xeon).", "Our DFT code, r²SCAN DFPT permittivity and Born charges with their ground state (12 atoms, 128 k-points, 128-point k-mesh for the density and further k-points of its own for the field's response): 14 s on 16 vCPUs (Intel Xeon).", "Together these used 2.2 vCPU-hours."]}}